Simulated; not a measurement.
{"formula": "Ba3Ag2Zn", "space_group": "Pnma", "property": "plasma frequency and Fermi velocity", "method": {"name": "r²SCAN", "program": "The DFT code and BoltzTraP2 26.3.1", "known_error": "In our tests on 28 metals, its plasma frequencies missed the measured ones by 13% in the median and were mostly too high, most of all in the magnets Fe and FeSn, at 1.7 and 2.6 times the measured."}, "notes": ["BoltzTraP2 interpolated the bands from 2100 irreducible k-points. The sums over the Fermi surface are at 300 K, without spin–orbit coupling. The plasma frequency is Drude's, unscreened. All electrons are taken to have one mean free path λ, which isn't calculated. Correlations that make electrons heavier are left out."], "structure": {"cell": {"a": 13.55, "b": 4.678, "c": 13.925}, "sites": [["Ba", "4c", 0.0589, 0.25, 0.1246], ["Ba", "4c", 0.2108, 0.25, 0.8053], ["Ba", "4c", 0.378, 0.25, 0.0576], ["Ag", "4c", 0.2977, 0.25, 0.4839], ["Ag", "4c", 0.4687, 0.25, 0.8168], ["Zn", "4c", 0.1197, 0.25, 0.3651]], "relaxed_in": "r²SCAN", "starting_structure": "a calculated one from the Alexandria database"}, "values": {"plasma_frequency_eV": 1.92, "rms_fermi_velocity_1e5_m_per_s": 2.68, "resistivity_times_mean_free_path_1e-16_ohm_m2": 39.2, "lowest_plasma_frequency_eV": 1.57, "highest_plasma_frequency_eV": 2.43, "resistivity_times_mean_free_path_along_best_axis_1e-16_ohm_m2": 27.8, "resistivity_times_mean_free_path_along_worst_axis_1e-16_ohm_m2": 50.4}, "ground_state": {"method": "r²SCAN", "program": "dft", "energy_above_hull_meV_per_atom": 26, "magnetic_order": "none"}, "notes_on_the_results": {"notes": ["The plasma frequency is 2.43 eV along b, 1.63 along a and 1.57 along c, with a root mean square of 1.92. On their own k-mesh, these sums have 0.72 states per eV and atom at the Fermi level.", "The resistivity times λ is 27.8 × 10⁻¹⁶ Ω m² along b, 48.2 along a and 50.4 along c, with a harmonic mean of 39.2."]}, "run_times": {"this_property": ["r²SCAN single point with band energies, 13 runs (24 atoms, 48 k-points): from 50 s (bands at 24 k-points) to 9.5 min (bands at 700 k-points) on 16 vCPUs (Intel Xeon), summing to 66 min.", "BoltzTraP2, band interpolation and Boltzmann transport, 6 runs (24 atoms): from 2 s (14 bands, 24 irreducible k-points) to 28 s (15 bands, 2,100 irreducible k-points) on 4 vCPUs (AMD EPYC), summing to 44 s.", "Together these used 18 vCPU-hours."]}}